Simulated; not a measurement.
{"formula": "Sr2Zr7O16", "space_group": "R-3", "property": "point defect", "of": {"defect": "La on Sr's site"}, "method": {"name": "HSE06 supercell at one k-point, with the atoms held where r²SCAN left them after a search in PBEsol, and corrected for its size", "program": "VASP 6.6.1, with our DFT code for the band gap and the permittivities, and pydefect 0.10.1 for the correction"}, "notes": ["Charges from +1 to −3 were calculated, in a supercell of 75 atoms whose images lie 9.7 Å apart. There, at one mean-value k-point, away from Γ, VASP relaxed 19 defect structures with PBEsol, and then, with r²SCAN, the best at each charge that the defect held. A relaxation stops, often at its first step in the second functional, once it is predicted to gain under 4 meV more in the first or 8 meV in the second, and that gain is counted. One that runs out of steps may have up to 50 meV left. The size correction (after Kumagai and Oba) uses a static permittivity of 20 to 22 by axis.", "VASP then ran HSE06 on four of the defect's structures and on the perfect cell, with the atoms held. Those are the states that were stable in r²SCAN or might become so, with any other spin that lay lowest in PBEsol but that neither of the two could hold, and the hybrid hasn't tested any other charge. The valence-band top is the perfect cell's highest level, moved by r²SCAN's step from its k-point to the true top, and the gap of 5.7 eV is HSE06's by our DFT code.", "Where La has a partly filled d or f shell, its levels are less sure, since its structures and spins come from semilocal functionals, and a hybrid too can misplace such a shell.", "This La has its usual valence at a charge of +1, so at −1 and −3 the last electrons may be trapped on the host's atoms beside it. Only the nearest neighbours are listed, so longer bonds may be left out.", "The remaining notes are on the crystal's structure and ground state.", "The gap in r²SCAN is typically 20 to 30% too narrow, by our tests."], "caution": "Some of these results are doubtful; see the notes after them.", "values": {"host_band_gap_eV": 5.67, "stable_charges": null, "transition_levels": [{"charges": "+1/-1", "above_valence_band_eV": null, "below_conduction_band_eV": null}, {"charges": "-1/-3", "above_valence_band_eV": null, "below_conduction_band_eV": null}]}, "structure": {"cell": {"a": 6.417, "c": 26.833}, "sites": [["Sr", "6c", 0, 0, 0.3335], ["Zr", "3a", 0, 0, 0], ["Zr", "18f", 0.0015, 0.3715, 0.885], ["O", "6c", 0, 0, 0.2367], ["O", "6c", 0, 0, 0.4283], ["O", "18f", 0.0057, 0.2802, 0.9577], ["O", "18f", 0.0135, 0.2898, 0.1367]], "relaxed_in": "r²SCAN", "starting_structure": "a calculated one from the Materials Project"}, "ground_state": {"method": "r²SCAN", "program": "our DFT code", "energy_above_hull_meV_per_atom": 0, "magnetic_order": "none"}, "notes_on_the_results": {"notes": ["The study in r²SCAN has these doubts. At a charge of −1, but for the move of the conduction-band bottom to HSE06's, electrons are bound hardly more deeply than in the perfect crystal, if at all, and may lie on the host. So that charge isn't counted. At a charge of −3, but for the move of the conduction-band bottom to HSE06's, electrons are bound hardly more deeply than in the perfect crystal, if at all, and may lie on the host. So that charge isn't counted. Whether a charge more negative than 0 is stable isn't known, since that turns on an energy that this method can't give. The hybrid ran only on its structures, so a level beside a charge of −1 and −3 isn't settled here either.", "As the Fermi level rises through the gap, the defect's charge seems to go from +1 to −1, then −3. (+1/−1) isn't settled: at a charge of 0, the search for a trapped electron found only one that has at most a quarter of its orbital on any one atom, and whose depth this method can't give. Whatever that state's energy, the charges +1 and −1 cross 4.68 eV above the valence-band top and 0.98 eV below the conduction-band bottom, so the donor level is at least that deep. The charge of −1 may not be stable at all, since the state at a charge of 0 may lie lower. (−1/−3) isn't settled, and came out 4.90 eV above the valence-band top and 0.77 eV below the conduction-band bottom. It takes more than one electron at once (negative U), and there the charge −2 lies 0.24 eV higher.", "Counting from the valence-band top, the study from r²SCAN's energies, in the same gap, has (+1/−1) unsettled at 4.60 eV; (−1/−3) at 4.81 eV. Not all of that study's levels are settled.", "At a charge of +1, it has 8 O at 2.50 to 2.56 Å, where Sr had 8 O at 2.54 to 2.62 Å. At a charge of −1, it has 8 O at 2.33 to 2.62 Å, where Sr had 8 O at 2.54 to 2.62 Å. At a charge of −3, it has 8 O at 2.34 to 2.62 Å, where Sr had 8 O at 2.54 to 2.62 Å.", "HSE06 often makes so wide a gap too narrow, by a few tenths of an eV or, in the widest, by over 2 eV, so levels may lie further from one edge or both than is given, and one just inside the true gap may be missed."], "on_the_method": {"known_error": "Twenty donors' levels were 0.13 eV from measured ones on average, but the eight deeper than 0.1 eV were 0.3 off and the worst 1.2."}}, "run_times": {"this_property": ["Our DFT code, r²SCAN single point (25 atoms, 32 k-points): 5 s on 4 vCPUs (AMD EPYC 9R45).", "Our DFT code, HSE06 single point with band energies (25 atoms, 25 k-points, bands at 3 k-points): 96 s on 16 vCPUs (AMD EPYC).", "Our DFT code, r²SCAN single point with band energies (25 atoms, 81 k-points, bands at 4 k-points): 15 s on 4 vCPUs (Intel Xeon 6975P-C).", "Our DFT code, r²SCAN DFPT Γ-point phonons, permittivity and Born charges with their ground state (25 atoms, 32 k-points, further k-points of its own for the field's response): 51 s on 16 vCPUs (AMD EPYC).", "pydefect, finite-size charge corrections, 28 runs: 2 to 3 s each on 4 vCPUs, summing to 69 s.", "Its runs, timed or not, include those on the perfect crystal, and the semilocal search for the defect's structures."]}}